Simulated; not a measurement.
{"formula": "K2[B(OH)3](C2O4)", "space_group": "Pnma", "property": "orbital make-up of the electronic states", "method": {"name": "r²SCAN+rVV10, with Löwdin's projections of the states", "program": "our DFT code", "known_error": "In our tests on 61 crystals, our DFT code and VASP agreed within 0.05 eV on a centre and 1 point on a share nine times in ten, but another choice of orbitals often changes a share by 10 to 60% of itself, and typically moves a centre by 0.1 eV, or by 0.3 for an early metal's d and 0.7 for a metal's p."}, "notes": ["Our DFT code projects the states on free atoms' orbitals, made orthogonal by Löwdin's method, and our own script averages over energy, so counts and shares are approximate.", "A shell's centre is the mean energy of the middle 80% of its filled states, over all its element's atoms, and its marks are the means around their 10% and 90% points. Its count includes its share of the bonds, so a formally empty shell has one too.", "Energies are from the valence-band top, and states are counted down to −12 eV, or −17 for K 3p. A shell may have gaps between its marks, so its centre is a mean and needn't be a level. Weight in a distant band can pull a mark far out, and the centre too.", "The shares of the highest filled and the lowest empty state are means over any states that are degenerate with them. Those within 0.3 eV can differ, since a flatter band nearby can outweigh that state.", "The rest of the states lies in shells that aren't named, such as most elements' outer s, or in no orbital, as between the atoms. Most metals' empty p shells aren't projected on, so their neighbours' counts and shares take in part of that weight.", "The remaining notes are on the crystal's structure and ground state.", "The gap in r²SCAN+rVV10 is typically 20 to 30% too narrow, by our tests."], "caution": "Some of these results are doubtful; see the notes after them.", "values": {"filled_shells": {"K 3p": {"electrons_per_atom": 6.0, "centre_eV": -11.23, "lower_mark_eV": -11.5, "upper_mark_eV": -11.0}, "H 1s": {"electrons_per_atom": 0.4, "centre_eV": -7.41, "lower_mark_eV": -8.9, "upper_mark_eV": -3.9}, "B 2p": {"electrons_per_atom": 1.1, "centre_eV": -5.24, "lower_mark_eV": -8.2, "upper_mark_eV": -3.7}, "C 2p": {"electrons_per_atom": 1.9, "centre_eV": -6.0, "lower_mark_eV": -10.3, "upper_mark_eV": -2.7}, "O 2p": {"electrons_per_atom": 4.9, "centre_eV": -3.31, "lower_mark_eV": -7.5, "upper_mark_eV": -0.6}}, "shares_within_0.3_eV_of_the_valence_band_top_percent": {"O 2p": 89, "C 2p": 5, "H 1s": 1, "the rest": 5}, "shares_within_0.3_eV_of_the_conduction_band_bottom_percent": {"O 2p": 47, "C 2p": 46, "the rest": 6}, "shares_of_the_highest_filled_state_percent": {"O 2p": 86, "C 2p": 6, "the rest": 7}, "shares_of_the_lowest_empty_state_percent": {"C 2p": 45, "O 2p": 43, "B 2p": 1, "the rest": 11}}, "structure": {"cell": {"a": 13.176, "b": 6.8, "c": 7.829}, "sites": [["K", "8d", 0.1056, 0.0004, 0.1877], ["H", "4c", 0.2618, 0.25, 0.464], ["H", "4c", 0.2771, 0.25, 0.0287], ["H", "4c", 0.4622, 0.25, 0.0828], ["B", "4c", 0.3519, 0.25, 0.2611], ["C", "4c", 0.0898, 0.25, 0.6129], ["C", "4c", 0.1407, 0.25, 0.7946], ["O", "4c", 0.08, 0.25, 0.9177], ["O", "4c", 0.1438, 0.25, 0.4814], ["O", "4c", 0.2363, 0.25, 0.8017], ["O", "4c", 0.2692, 0.25, 0.1535], ["O", "4c", 0.3355, 0.25, 0.4334], ["O", "4c", 0.4505, 0.25, 0.2094], ["O", "4c", 0.494, 0.25, 0.8892]], "relaxed_in": "r²SCAN+rVV10", "starting_structure": "a measured one from the Crystallography Open Database"}, "ground_state": {"method": "r²SCAN+rVV10", "program": "our DFT code", "energy_above_hull_meV_per_atom": 44, "magnetic_order": "none"}, "notes_on_the_results": {"notes": ["What a shell has below the lowest energy that is counted, as in the 2s bands of N, O and F, is left out, so its count can be short. That limit may run through a band here, so the marks and centres of C 2p may depend on it.", "The highest energy at which K 3p holds most of the states is −10.89 eV, and the next band begins 0.50 eV above that."]}, "run_times": {"this_property": ["Our DFT code, r²SCAN+rVV10 single point with density of states (60 atoms, 48 k-points, 280-point k-mesh for the density of states): 1.9 min on 16 vCPUs (AMD EPYC)."]}}